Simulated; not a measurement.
{"formula": "La2MgZnSe5", "space_group": "Cmc2_1", "property": "electronic permittivity and Born charges", "method": {"name": "HSE06 perturbation theory, with the ions held, on the structure from r²SCAN", "program": "dft", "known_error": "In our tests of HSE06 on 19 crystals without moments, the electronic permittivity was typically 2% from the measured one, and at worst 35% too low."}, "notes": ["The indices and the reflectance, at normal incidence, hold well below the gap and above the vibrations, and the polarisability is by Clausius and Mossotti's relation. A single permittivity is a mean over directions, and the single index and the reflectance follow from the mean electronic permittivity. The principal indices are listed lowest first, and the birefringence is their spread.", "Tensors have x along a and y in the plane of a and b, and a Born tensor is that of the atom at its site's listed position, with a row for each direction of the field. An element's sites are numbered in the structure's order.", "The structure's stability wasn't tested in HSE06.", "The remaining notes are on the crystal's structure and ground state.", "The gap in r²SCAN is typically 20 to 30% too narrow, by our tests."], "caution": "Some of these results are doubtful; see the notes after them.", "structure": {"cell": {"a": 4.119, "b": 17.619, "c": 12.137}, "sites": [["La", "4a", 0, 0.1149, 0], ["La", "4a", 0, 0.1319, 0.3837], ["Mg", "4a", 0, 0.2036, 0.6749], ["Zn", "4a", 0, 0.4423, 0.2339], ["Se", "4a", 0, 0.0483, 0.63], ["Se", "4a", 0, 0.2882, 0.0246], ["Se", "4a", 0, 0.3115, 0.33], ["Se", "4a", 0, 0.3544, 0.6871], ["Se", "4a", 0, 0.4969, 0.9118]], "relaxed_in": "r²SCAN", "starting_structure": "a calculated one from the Alexandria database"}, "values": {"electronic_permittivity": 7.36, "refractive_index": 2.71, "principal_refractive_indices": [2.71, 2.714, 2.714], "birefringence": 0.003, "reflectance_below_the_gap": 0.213, "electronic_polarisability_Å3_per_formula_unit": 35.7, "electronic_permittivity_tensor": [[7.36, 0, 0], [0, 7.35, 0], [0, 0, 7.36]], "born_charges_e": [{"site": "La1", "mean": 4.1, "tensor": [[4.1, 0, 0], [0, 4.38, 0.15], [0, -0.14, 3.83]]}, {"site": "La2", "mean": 4.25, "tensor": [[4.41, 0, 0], [0, 4.31, 0.01], [0, -0.13, 4.03]]}, {"site": "Mg", "mean": 2.46, "tensor": [[2.57, 0, 0], [0, 2.33, -0.13], [0, -0.05, 2.46]]}, {"site": "Zn", "mean": 2.03, "tensor": [[2.07, 0, 0], [0, 1.84, 0.03], [0, -0.13, 2.18]]}, {"site": "Se1", "mean": -2.35, "tensor": [[-2.27, 0, 0], [0, -2.46, -0.19], [0, -0.15, -2.31]]}, {"site": "Se2", "mean": -2.61, "tensor": [[-2.9, 0, 0], [0, -2.55, 0.33], [0, 0.47, -2.36]]}, {"site": "Se3", "mean": -2.66, "tensor": [[-2.48, 0, 0], [0, -2.9, -0.06], [0, -0.01, -2.61]]}, {"site": "Se4", "mean": -2.71, "tensor": [[-2.86, 0, 0], [0, -1.88, 0.2], [0, 0.17, -3.38]]}, {"site": "Se5", "mean": -2.51, "tensor": [[-2.64, 0, 0], [0, -3.05, -0.21], [0, -0.22, -1.85]]}]}, "ground_state": {"method": "r²SCAN", "program": "dft", "energy_above_hull_meV_per_atom": 17, "magnetic_order": "none"}, "notes_on_the_results": {"notes": ["Those differ slightly, which adds to the error of any difference between the runs, and can by itself fail a check.", "The field's first k-mesh was too coarse, so HSE06's response is from a finer one.", "Where the gap without exact exchange is narrow or closed, as it is here, HSE06's electronic permittivity can be far off."]}, "run_times": {"this_property": ["HSE06 single point (18 atoms, 10 k-points): 54 s on 16 vCPUs (Intel Xeon).", "HSE06 DFPT permittivity and Born charges with their ground state (18 atoms, 10 k-points): 35 min on 16 vCPUs (Intel Xeon).", "r²SCAN DFPT permittivity and Born charges with their ground state (18 atoms, 10 k-points): 2.2 min on 16 vCPUs (Intel Xeon).", "r²SCAN DFPT permittivity and Born charges with their ground state (18 atoms, 40 k-points, further k-points of its own for the field's response): 2.9 min on 16 vCPUs (Intel Xeon).", "HSE06 DFPT permittivity and Born charges with their ground state (18 atoms, 81 k-points, further k-points of its own for the field's response): 13 min on 32 vCPUs (Intel Xeon).", "Together these used 18 vCPU-hours."]}}